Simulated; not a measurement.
{"formula": "Tl2PuCl6", "space_group": "C2/m", "property": "relaxed structure and formation energy", "method": {"name": "r²SCAN+U (U = 1 eV on Pu)", "program": "dft", "known_error": "On 18 oxides and halides of Np and Pu in our tests, each left out of the fit of its elements' energies, it missed measured formation enthalpies by 0.04 eV per atom on average, but, partly against estimated enthalpies, it put some halides 0.05 to 0.27 too low."}, "notes": ["A learned potential took the relaxation's first steps, and DFT finished it. No distortion of lower symmetry was looked for, except any that an order of spins or orbitals brings, so the crystal may be unstable against one.", "The values with spin–orbit coupling rest on a further run, with no atom moved and the spins started along c. All the others leave it out.", "The hull is built from a list of measured and predicted phases of these elements, in the same method. Most of those were relaxed by a learned potential and then loosely by DFT, which in a few left the potential's cell as it was.", "The energies of the metals with a U, and of O₂, F₂ and Cl₂, each have a shift that is fitted to measured formation enthalpies.", "The density takes Pu's mass number as 244.", "A label such as Cl1 counts that element's sites, in the structure's order.", "The formation energy is relative to hcp Tl, Pu's fitted energy and Cl₂'s fitted energy.", "The moments on plutonium are the spins alone, without the orbital moment, which opposes the spin and is usually as large or larger. The real moments on plutonium, and their order, may be quite different, or they may vanish.", "Plutonium has no stable isotope, so this crystal is radioactive.", "The formation energy isn't corrected for spin–orbit coupling.", "In our tests on NpO₂ and PuO₂, the gap in r²SCAN+U was 0.9 to 1.4 eV too narrow (against the measured gaps in McCleskey et al., J. Appl. Phys. 113, 013515, 2013).", "r²SCAN+U can choose the wrong magnetic order, or give one to a crystal that really has none."], "caution": "Some of these results are doubtful; see the notes after them.", "values": {"formation_energy_eV_per_atom": -1.702, "energy_above_hull_meV_per_atom": 6, "band_gap_eV": 1.59, "gap_is_direct": false, "least_direct_gap_eV": 1.64, "density_g_per_cm3": 5.16, "volume_Å3_per_atom": 30.97, "magnetic_order": "ferromagnetic", "kind_of_order_is_decided_in_this_method": false, "net_moment_μB_per_formula_unit": 4.0, "band_gap_with_spin_orbit_eV": 1.64, "dimensions_of_bonding": 3, "is_polar": false, "nearest_neighbours_Å": {"Pu–Cl": 2.59, "Tl–Cl": 3.24}, "neighbours": {"Tl": "7 Cl at 3.24 to 3.66 Å [2 more Cl at 3.91 Å]", "Pu": "6 Cl (2 at 2.59 and 4 at 2.61 Å) [PuCl₆ octahedron, angles 86 to 94°]", "Cl1": "1 Pu at 2.59 Å and 3 Tl (1 at 3.30 and 2 at 3.66 Å)", "Cl2": "1 Pu at 2.61 Å and 2 Tl at 3.24 and 3.31 Å"}, "lowest_mixture_of_other_formulas": [{"formula": "Tl2PuCl5", "space_group": "Pnma", "share_of_atoms": 0.667, "formation_energy_eV_per_atom": -1.865, "structure_is_from": "Alexandria"}, {"formula": "TlCl3", "space_group": "C2/m", "share_of_atoms": 0.222, "formation_energy_eV_per_atom": -0.859, "structure_is_from": "the Materials Project"}, {"formula": "PuCl3", "space_group": "P6_3/m", "share_of_atoms": 0.111, "formation_energy_eV_per_atom": -2.461, "structure_is_from": "the Materials Project"}], "energy_above_that_mixture_meV_per_atom": 6}, "structure": {"cell": {"a": 12.525, "b": 7.161, "c": 7.54, "beta": 124.47}, "sites": [["Tl", "4i", 0.2337, 0, 0.7164], ["Pu", "2a", 0, 0, 0], ["Cl", "4i", 0.2466, 0, 0.1652], ["Cl", "8j", 0.0459, 0.2483, 0.2883]], "relaxed_in": "r²SCAN+U (U = 1 eV on Pu)", "before_relaxation": {"source": "a calculated one, made by putting other elements into a structure from the Materials Project or the Crystallography Open Database and relaxing it with the learned potential PET-OMat", "space_group": "C2/m", "cell": {"a": 13.158, "b": 7.542, "c": 7.678, "beta": 125.56}, "sites": [["Tl", "4i", 0.2435, 0, 0.7134], ["Pu", "2a", 0, 0, 0], ["Cl", "4i", 0.2302, 0, 0.1283], ["Cl", "8j", 0.0557, 0.2408, 0.2868]]}}, "notes_on_the_results": {"notes": ["Another state ties with parallel spins, which are shown by convention.", "Through its 7 Cl, Tl shares edges with 4 Tl and 3 Pu, and corners with 2 Tl and 1 Pu. Through its 6 Cl, Pu shares edges with 6 Tl, and corners with 2 Tl.", "Another structure of this formula, one built by analogy with a form of Tl₂PuBr₆, in space group P2_1/c, lies 5 meV per atom below the crystal. That structure has a formation energy of −1.707 eV per atom and 32.4 Å³ per atom, and is listed with 18 atoms in its primitive cell. On its own mesh of k-points, that structure's gap is 1.5 eV in r²SCAN+U (a full calculation may find another magnetic order, and a gap that differs by about 1 eV).", "The magnetic order is undecided, since the lowest states are too close to rank with confidence. The spins lie 7.2 Å or more apart and hardly couple, so they would be paramagnetic at all but the lowest temperatures.", "The gap depends on the order: in r²SCAN+U and on the same k-points, another state, with opposed spins and no net moment, has a gap that is 0.05 eV wider.", "Occupations of the f shells' natural orbitals, out of 1 for each spin, with U = 1 eV on Pu: Pu, majority 0.99 × 4, 0.20, 0.19, 0.08 and minority 0.12 × 2, 0.09, 0.04 × 2, 0.03, 0.00. These 5f orbitals are found without spin–orbit coupling, which would mix them, so the real states are combinations of them.", "The electrons with a U may settle in several states, and this is the lowest that a search found in this cell.", "The band gap is indirect, from the zone-boundary point k = (0.5, 0.5, −0.5) to the zone-boundary point k = (0, 0, 0.5). Both edges of the gap belong to the majority spin. The least direct gap within one spin lies at the zone-boundary point k = (0.5, 0.5, −0.5). Here k is in the reciprocal axes of the conventional cell."]}, "run_times": {"relaxation_and_ground_state": ["The learned potential PET-OMat, first guess at the structure, which DFT may not use (9 atoms): 7 s on 4 vCPUs (AMD EPYC).", "r²SCAN+U single point, 10 runs (spin-polarised): from 25 s (9 atoms, 3×3×3 k-mesh, light settings) to 89 s (18 atoms, 24 k-points, light settings) on 4 vCPUs (Intel Xeon), summing to 9.9 min.", "r²SCAN+U single point (18 atoms, 24 k-points, spin-polarised, light settings): 25 s on 16 vCPUs (AMD EPYC).", "r²SCAN+U search for the lowest filling of the orbitals, 2 runs (9 atoms, 2×2×2 k-mesh, spin-polarised, light settings): 20 to 45 s each on 4 vCPUs (Intel Xeon).", "r²SCAN+U relaxation, 4 runs (spin-polarised): from 66 s (9 atoms, 144 k-points, 2 steps) to 3.0 min (9 atoms, 3×3×3 k-mesh, 16 steps) on 16 vCPUs (Intel Xeon), summing to 7.7 min.", "r²SCAN+U single point with band energies, 2 runs (9 atoms, 144 k-points, spin-polarised): 28 s (bands at 28 k-points) and 30 s (bands at 77 k-points) on 16 vCPUs (Intel Xeon).", "r²SCAN+U single point with band energies (9 atoms, 3×3×3 k-mesh, bands at 14 k-points, spin-polarised): 53 s on 4 vCPUs (Intel Xeon).", "r²SCAN+U+SOC single point with band energies (9 atoms, 3×3×3 k-mesh, bands at 14 k-points): 2.1 min on 16 vCPUs (Intel Xeon).", "Together these used 3.8 vCPU-hours."]}}